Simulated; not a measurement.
{"formula": "Ag2TeSe", "space_group": "P1", "property": "band gap", "method": {"name": "HSE06, without phonons or spin–orbit coupling", "program": "dft", "known_error": "In our tests HSE06 closed several narrow gaps, of up to 0.3 eV, and an optical one of 0.75 eV. A zero can also be false where the real crystal has a lower symmetry."}, "notes": ["The calculation keeps the crystal's symmetry, so it could miss a gap that needs orbitals or charges to order, or atoms to pair."], "caution": "The crystal's structure or ground state is in some doubt; see the notes after the results.", "structure": {"cell": {"a": 4.401, "b": 6.535, "c": 7.267, "alpha": 87.1, "beta": 86.06, "gamma": 86.86}, "sites": [["Ag", "1a", 0, 0, 0], ["Ag", "1a", 0.0726, 0.526, 0.5127], ["Ag", "1a", 0.285, 0.9259, 0.6045], ["Ag", "1a", 0.7543, 0.4078, 0.9189], ["Te", "1a", 0.4829, 0.9357, 0.2294], ["Te", "1a", 0.5969, 0.5152, 0.2773], ["Se", "1a", 0.2787, 0.2716, 0.7747], ["Se", "1a", 0.7836, 0.7714, 0.7485]], "relaxed_in": "r²SCAN+rVV10", "starting_structure": "a calculated one from the Alexandria database"}, "values": {"band_gap_eV": 0.0, "band_gap_with_spin_orbit_eV": null}, "ground_state": {"method": "r²SCAN+rVV10", "program": "dft", "energy_above_hull_meV_per_atom": 96, "band_gap_eV": 0.0, "band_gap_with_spin_orbit_eV": 0.0, "magnetic_order": "none"}, "notes_on_the_results": {"notes": ["HSE06 with spin–orbit coupling wasn't run, since so plain a metal would have no gap with it either.", "The remaining notes are on the crystal's structure and ground state.", "Started from a learned potential's guess instead, DFT relaxes the crystal into another form, with space group P1 and 24.62 Å³ per atom, which is 8 meV per atom lower, and which the energy above the hull doesn't count."]}, "run_times": {"this_property": ["HSE06 single point with band energies (8 atoms, 72 k-points, bands at 10 k-points): 89 s on 16 vCPUs (Intel Xeon).", "HSE06 single point (8 atoms, 72 k-points): 46 s on 16 vCPUs (Intel Xeon).", "Together these used 36 vCPU-minutes."]}}